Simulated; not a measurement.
{"formula": "Sr2Ca2Co3FeO12", "space_group": "Pm", "property": "magnetic ground state among collinear orders", "method": {"name": "r²SCAN+U (U = 2.3 eV on Co and 2.5 eV on Fe)", "program": "dft", "known_error": "On oxides and halides with a U in our tests, it told rightly whether a magnet has a net moment or is an antiferromagnet in 158 of 184, missed measured ordered moments by 0.3 μB on average, and gave an order to 10 of 11 that really have none. Its competing phases and elements may have used any of our builds. Put on one zero, their energies agreed within 0.13 meV per atom in nine of ten, but about one magnetic run in fifty ended in another state."}, "notes": ["The moments are spins alone, and a site's is that within a sphere whose radius is about 0.4 of its atom's shortest bond.", "A label such as Co1 counts that element's sites, in the structure's order.", "The polarisation is averaged over about 0.1 eV."], "caution": "Some of these results are doubtful; see the notes after them.", "values": {"magnetic_order": "ferromagnetic", "kind_of_order_is_decided_in_this_method": false, "net_moment_μB_per_formula_unit": 13.0, "magnetisation_T": 0.68, "site_moments_μB": {"Co1": 2.53, "Co2": 2.36, "Co3": 2.24, "Fe": 3.42, "O2": -0.05, "O3": -0.08, "O4": 0.06, "O5": -0.04, "O7": 0.06, "O8": -0.08, "O9": 0.18, "O10": 0.21, "O11": 0.22, "O12": 0.2, "O13": 0.19, "O14": 0.04, "O15": 0.04, "O16": 0.2}, "spin_polarisation_at_fermi_level_percent": 98, "whole_band_gap_of_the_insulating_spin_eV": 0.66, "list_of_orders": [{"order": "parallel spins", "energy_meV_per_magnetic_atom": 0}, {"order": "spins opposed in none of the Co2–Co3 pairs at 3.76 Å, none of the Co1–Fe pairs at 3.76 Å, none of the Co3–Co3 pairs at 3.79 Å, none of the Co1–Co1 pairs at 3.81 Å, none of the Co3–Fe pairs at 3.82 Å and all of the Co1–Fe pairs at 3.83 Å", "energy_meV_per_magnetic_atom": 5.0}, {"order": "spins opposed in all of the Co2–Co3 pairs at 3.76 Å, all of the Co1–Fe pairs at 3.76 Å, none of the Co3–Co3 pairs at 3.79 Å, none of the Co1–Co1 pairs at 3.81 Å, none of the Co3–Fe pairs at 3.82 Å and none of the Co1–Fe pairs at 3.83 Å", "energy_meV_per_magnetic_atom": 5.2}, {"order": "Co opposed to Fe (spins opposed in none of the Co2–Co3 pairs at 3.76 Å, all of the Co1–Fe pairs at 3.76 Å, none of the Co3–Co3 pairs at 3.79 Å, none of the Co1–Co1 pairs at 3.81 Å, all of the Co3–Fe pairs at 3.82 Å and all of the Co1–Fe pairs at 3.83 Å)", "energy_meV_per_magnetic_atom": 66}, {"order": "spins opposed in all of the Co2–Co3 pairs at 3.76 Å, all of the Co1–Fe pairs at 3.76 Å, all of the Co3–Co3 pairs at 3.79 Å, all of the Co1–Co1 pairs at 3.81 Å, all of the Co3–Fe pairs at 3.82 Å and all of the Co1–Fe pairs at 3.83 Å", "energy_meV_per_magnetic_atom": 207}]}, "structure": {"cell": {"a": 7.589, "b": 7.651, "c": 7.64, "beta": 89.5}, "sites": [["Sr", "1a", 0, 0, 0], ["Sr", "1a", 0.0001, 0, 0.4997], ["Sr", "1b", 0.0016, 0.5, -0.0022], ["Sr", "1b", 0.5025, 0.5, 0.518], ["Ca", "1a", 0.5033, 0, 0.5416], ["Ca", "1a", 0.4995, 0, 1.0222], ["Ca", "1b", 0.5044, 0.5, 1.024], ["Ca", "1b", 1.0061, 0.5, 0.4971], ["Co", "2c", 0.253, 0.2493, 0.2596], ["Co", "2c", 0.2554, 0.2511, 0.7596], ["Co", "2c", 0.7503, 0.252, 0.76], ["Fe", "2c", 0.7489, 0.2494, 0.2605], ["O", "1a", 0.2393, 0, 0.2269], ["O", "1a", 0.2963, 0, 0.792], ["O", "1a", 0.7075, 0, 0.7901], ["O", "1a", 0.7599, 0, 0.2327], ["O", "1b", 0.2129, 0.5, 0.722], ["O", "1b", 0.265, 0.5, 0.285], ["O", "1b", 0.7429, 0.5, 0.2853], ["O", "1b", 0.7919, 0.5, 0.7203], ["O", "2c", 0.0133, 0.2633, 0.2756], ["O", "2c", 0.2707, 0.2199, 0.5289], ["O", "2c", 0.2462, 0.2774, 0.9896], ["O", "2c", 0.4895, 0.2396, 0.2422], ["O", "2c", 0.5204, 0.29, 0.7765], ["O", "2c", 0.7575, 0.2773, 0.0191], ["O", "2c", 0.7302, 0.2194, 0.5022], ["O", "2c", 0.9825, 0.2191, 0.7502]], "relaxed_in": "r²SCAN+U (U = 2.3 eV on Co and 2.5 eV on Fe)", "starting_structure": "a calculated one from the Materials Project"}, "ground_state": {"method": "r²SCAN+U", "program": "dft", "energy_above_hull_meV_per_atom": 86}, "notes_on_the_results": {"notes": ["By their coarse meshes of k-points, the list's energies can be several meV off.", "The crystal's relaxation moved far from the starting structure.", "The magnetic order is undecided, since the lowest states are too close to rank with confidence. One of them has opposed spins and no net moment, and the values are for another. The pairs that O bridges at over 140° are Co–O–Co at 3.76 Å (161°) and 3.82 Å (154 to 167°); Co–O–Fe at 3.76 Å (171°) and 3.82 Å (163 to 170°); and Fe–O–Fe at 3.82 Å (166°) and 3.83 Å (168°).", "This is the lowest state found from 45 collinear starts. The list's distances and energies, per Co or Fe atom, are from rougher runs with fewer k-points, on the structure relaxed from parallel spins. With the two compared states relaxed and with the full k-points, the best other state (spins opposed in all of the Co2–Co3 pairs at 3.76 Å, all of Co1–Fe at 3.76 Å, none of Co3–Co3 at 3.79 Å, none of Co1–Co1 at 3.81 Å, none of Co3–Fe at 3.82 Å and none of Co1–Fe at 3.83 Å) lies 0.7 meV per Co or Fe atom higher. The list leaves out further states, from +21 up.", "The electrons with a U may settle in several states, and this is the lowest that a search found in this cell.", "It is a half-metal, with its gap in the minority spin.", "The crystal comes out as a metal with its U, which suits insulators: a U favours moments, and an order of charges or orbitals that would open a gap can be missed."]}}